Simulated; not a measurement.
{"formula": "Ca4PNSe", "space_group": "Cmcm", "property": "band gap under pressure", "method": {"name": "r²SCAN, from cells of slightly less and more volume with the shape and atoms relaxed, at 0 K", "program": "dft", "known_error": "In our tests of r²SCAN on nine mostly stiff crystals without moments, the gap's dE/d ln V was on average 1.0 eV from the measured one and its dE/dP 7 meV per GPa, though a soft crystal's error per GPa can be many times that."}, "notes": ["The remaining notes are on the crystal's structure and ground state.", "The gap in r²SCAN is typically 20 to 30% too narrow, by our tests."], "values": {"gap_slope_with_pressure_meV_per_GPa": -46.2, "gap_slope_with_log_volume_eV": 2.78, "least_direct_gap_slope_with_log_volume_eV": 2.44, "hydrostatic_bulk_modulus_GPa": 60.2}, "structure": {"cell": {"a": 6.533, "b": 14.912, "c": 6.539}, "sites": [["Ca", "4c", 0, 0.0811, 0.25], ["Ca", "4c", 0, 0.4107, 0.25], ["Ca", "8d", 0.25, 0.25, 0], ["P", "4c", 0, 0.8876, 0.25], ["N", "4c", 0, 0.2516, 0.25], ["Se", "4c", 0, 0.6082, 0.25]], "relaxed_in": "r²SCAN", "starting_structure": "a calculated one from the Alexandria database"}, "ground_state": {"method": "r²SCAN", "program": "dft", "energy_above_hull_meV_per_atom": 35, "band_gap_eV": 1.15, "magnetic_order": "none"}, "notes_on_the_results": {"notes": ["With 2% less and more volume (steps of 0.02 in ln V), and the shape and atoms relaxed, the pressure changes by +1.25 and −1.15 GPa, which is a bulk modulus of 60.2 GPa. Each 1% of volume changes a by 0.34%, b by 0.32% and c by 0.34%.", "The r²SCAN gap changes by −57 meV when squeezed and by +54 meV when stretched, so dE/d ln V is 2.78 eV and dE/dP is −46.2 meV per GPa.", "The least direct gap changes by −51 meV when squeezed and by +47 meV when stretched, so its dE/d ln V is 2.44 eV and its dE/dP is −40.5 meV per GPa."]}, "run_times": {"this_property": ["r²SCAN relaxation in a fixed cell, 6 runs (14 atoms, 144 k-points): from 14 s (1 step) to 30 s (4 steps) on 16 vCPUs (Intel Xeon), summing to 2.2 min.", "r²SCAN single point with band energies, 3 runs (14 atoms, 36 k-points, bands at 36 k-points): 33 to 38 s each on 4 vCPUs (Intel Xeon), summing to 1.8 min.", "Together these used 42 vCPU-minutes."]}}